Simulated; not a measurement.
{"formula": "ZnSc2S4", "space_group": "Fd-3m", "property": "relaxed structure and ground state", "method": {"name": "BLYP", "program": "dft", "in_general": "The crystal is relaxed with density functional theory in a plane-wave PAW code, using BLYP, a GGA functional, with spin. DFT starts from a learned potential's guess (PET-MAD or PET-OMat) where that lies near the starting structure, and from the starting structure too where the guess goes far. A few collinear magnetic orders are tried wherever a moment survives, and the relaxation keeps the starting symmetry unless such an order lowers it. All this is at 0 K, for perfectly ordered crystals, without zero-point energy, spin–orbit coupling, a Hubbard U or long-range dispersion forces."}, "values": {"volume_Å3_per_atom": 21.89, "density_g_per_cm3": 3.07, "formation_energy_eV_per_atom": -1.689, "band_gap_eV": 0.68, "least_direct_gap_eV": 0.68, "magnetic_order": "none"}, "structure": {"origin_choice": 2, "cell": {"a": 10.703}, "sites": [["Zn", "8a", 0.125, 0.125, 0.125], ["Sc", "16d", 0.5, 0.5, 0.5], ["S", "32e", 0.2557, 0.2557, 0.2557]], "relaxed_in": "BLYP", "starting_structure": "a calculated one from the Materials Project", "before_relaxation": {"space_group": "Fd-3m", "origin_choice": 2, "cell": {"a": 10.5}, "sites": [["Zn", "8a", 0.125, 0.125, 0.125], ["Sc", "16d", 0.5, 0.5, 0.5], ["S", "32e", 0.2544, 0.2544, 0.2544]]}}, "notes_on_the_results": {"notes": ["Relaxed ZnSc₂S₄: space group Fd-3m, 14 atoms in the primitive cell, 21.89 Å³ per atom, 3.07 g/cm³", "Neighbours: Zn has 4 S at 2.42 Å [ZnS₄ tetrahedron]. Sc has 6 S at 2.62 Å [ScS₆ octahedron]. S has 1 Zn at 2.42 Å and 3 Sc at 2.62 Å. The shortest Sc–Sc distance is 3.78 Å.", "Formation energy: −1.689 eV per atom, from hcp Zn (space group P6_3/mmc), hcp Sc (space group P6_3/mmc) and orthorhombic S₈ (space group Fddd).", "Magnetism: no moments survive from a start with parallel spins.", "Band gap (BLYP): 0.68 eV, direct, at Γ."]}, "run_times": {"this_calculation": ["BLYP single point, 3 runs (14 atoms): from 4 s (3×3×3 k-mesh, spin-polarised) to 5 s (5×5×5 k-mesh) on 4 vCPUs (AMD EPYC), summing to 14 s.", "BLYP relaxation (14 atoms, 4×4×4 k-mesh, 5 steps): 7 s on 4 vCPUs (AMD EPYC).", "BLYP single point with band energies, 2 runs (14 atoms, 4×4×4 k-mesh): 4 s (bands at 2 k-points) and 7 s (bands at 32 k-points) on 4 vCPUs (AMD EPYC).", "Together these used 2.1 vCPU-minutes."]}}